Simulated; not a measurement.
{"formula": "LaVO4", "space_group": "I4_1/amd", "property": "barrier to an ion's migration", "of": {"ion": "La", "charge": 3, "mechanism": "interstitial", "path": "the easiest"}, "method": {"name": "r²SCAN in a supercell, on paths from nudged elastic bands in the learned potential PET-MAD", "program": "The DFT code, with UPET 0.3.1 and ASE 3.30 for the paths", "known_error": "For insulators' own interstitials we have compared only four barriers with measurements, and plain r²SCAN was 0.2 to 0.4 eV too low for F in three fluorites, and 0.06 for Ag in AgBr."}, "notes": ["The barrier is the least energy, above the lowest form of one isolated interstitial, at which the hops that were found join into an endless path. The energy to make the interstitial, its binding to other defects, and zero-point motion are left out.", "The potential's own values and the hops' lengths come from structures that the learned potential PET-MAD relaxed and DFT didn't. The potential was trained on r²SCAN, and has no notion of charge.", "Within one search, any second potential only recalculates the energies, with no atom moved, and its figures aren't given here.", "Fixed settings of the search for hops, unless a run says otherwise: BFGS relaxes the defect's forms to 0.015 eV/Å or for 150 steps, whichever comes first. A band starts with 5 to 9 images between its ends, and has springs of 1 eV/Å² and the improved tangent. FIRE moves it to 0.3 eV/Å or for 25 steps, and then, with its top image climbing and looser limits for the others, to 0.04 eV/Å or for 80 steps. A band that passes a resting place is split there. A top image that hasn't settled is then moved on its own, by BFGS. A hop is given up if its ends relax to other places, if over 0.12 eV/Å is left on its top image, or if an atom jumps over 2.2 Å between images. In a larger cell BFGS relaxes each form and saddle to 0.01 eV/Å or for 110 steps, with a saddle kept from moving along its band. Any band still running 120 minutes into the search is stopped, and so is any relaxation at 180 minutes.", "Fixed settings of DFT's correction of a hop: it takes up to 10 quasi-Newton steps, which start from the potential's force constants and move no atom over 0.2 Å. They end once the next is predicted to change the energy by under 0.02 eV, or 0.06 after the last that is allowed, and that change is added. A saddle whose first forces reach 0.15 eV/Å (rms) is also tested by a step off it, if any step is left.", "The remaining notes are on the crystal's structure and ground state.", "In our tests on thirteen oxides of pentavalent V, the gap in r²SCAN was from 13% narrower than the measured one to 30% wider, and more often wider."], "caution": "Some of these results are doubtful; see the notes after them.", "values": {"barrier_eV": 0.11, "path_crosses_the_crystal": "along c", "hops_calculated_in_DFT": [{"between": "form A and form A", "length_Å": 1.66, "saddle_above_the_lowest_form_eV": 0.11}], "energy_above_the_lowest_form_eV": {"form A": 0.0, "form B": 0.38}, "neighbours_of_the_moving_ion": {"at_the_limiting_saddle": "6 O at 2.30 to 2.50 Å and 2 V at 3.06 Å", "nearest_other_atom_there": "La at 3.25 Å", "nearest_O_there_had_they_not_moved": "1.95 to 2.72 Å"}, "by_the_learned_potential_alone": {"barrier_without_size_correction_eV": null, "energies_along_the_limiting_hop_without_size_correction_eV": [0.0, 0.06, 0.17, 0.21, 0.14, 0.05, 0.01], "limiting_hop_bows_by_Å": 0.0}}, "structure": {"origin_choice": 2, "cell": {"a": 7.468, "c": 6.542}, "sites": [["La", "4a", 0, 0.75, 0.125], ["V", "4b", 0, 0.25, 0.375], ["O", "16h", 0, 0.0731, 0.2087]], "relaxed_in": "r²SCAN", "starting_structure": "a calculated one from the Materials Project"}, "ground_state": {"method": "r²SCAN", "program": "dft", "energy_above_hull_meV_per_atom": 0, "magnetic_order": "none"}, "notes_on_the_results": {"notes": ["The supercell has 48 atoms and repeats every 9.9 Å, with the crystal's lattice held. The interstitial is made by adding La³⁺, against a uniform background charge, so no polaron goes with it. A real interstitial may take a lower charge than that.", "As the potential relaxes it in this supercell, without DFT, the interstitial can rest in several forms. Form A is at (0.27, 0.02, 0.12), with 5 O at 2.30 to 2.69 Å, 1 more O at 2.74 Å and 3 V at 2.82 to 3.28 Å. Form B, which is 0.63 eV higher, is a pair of La atoms 4.09 Å apart, in place of one on a site of La.", "The barrier isn't corrected for the strain between the defect and its periodic copies, which is often worth 0.1 eV. The potential's correction, from a cell of 288 atoms (16.8 Å), wasn't applied, since the potential is too far from r²SCAN here.", "On the potential's interstitial and saddle, r²SCAN found forces of 1.15 eV/Å (rms). Relaxing them in r²SCAN moved atoms by up to 0.28 Å. That took 3 steps for the interstitial and 7 steps for the saddle.", "Joining hops into one network in all three directions takes 0.45 eV, by a calculation that rests partly on structures which only the potential relaxed.", "The potential's own barrier has no value, since the interstitial's forms shift against each other by 0.58 eV between supercells of 48 and 288 atoms. Taken as they stand, its energies give 0.21 eV in this supercell.", "The search follows a limited number of forms and hops, and can miss a lower path. Of 3 candidate hops, 2 were followed to a saddle."]}, "run_times": {"this_property": ["The learned potential PET-MAD, relaxations and nudged elastic bands for an interstitial's hops (49 atoms, at least 2 paths, minima and saddles relaxed again with 289 atoms): 3.9 min on 16 vCPUs (AMD EPYC).", "The learned potential PET-MAD, finite-difference Hessian to precondition DFT's steps, 3 runs (49 atoms): 30 to 33 s each on 4 vCPUs (Intel Xeon), summing to 94 s.", "r²SCAN single point, 18 runs (49 atoms, 1 k-point, charged cell): 13 to 16 s each on 4 vCPUs (AMD EPYC), summing to 4.4 min.", "Together these used 87 vCPU-minutes."]}}